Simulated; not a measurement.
{"formula": "La3Mg2Sb3O14", "space_group": "R-3m", "property": "infrared spectrum", "method": {"name": "r²SCAN, from the harmonic vibrations at Γ and the Born charges", "program": "dft", "known_error": "In our tests of r²SCAN on 200 measured infrared and Raman lines of 41 crystals, half of the frequencies were within 1.6% and nine in ten within 7%, soft ones worst, but no intensity was compared with a measurement."}, "notes": ["By symmetry, the optical modes are 5A1g + 7Eg, seen in Raman spectra alone; 10A2u + 14Eu, seen in infrared spectra alone; and 4A1u + 2A2g, seen in neither.", "Only a few kinds of bond are examined in naming a mode's motion, so it may also stretch others.", "The lines are at their harmonic, transverse frequencies, and a negative one is imaginary. Stability away from Γ wasn't calculated. Intensities are areas, averaged over directions and for a mole of the formula as it's written. A relative one has the largest as 100, and is null where symmetry forbids the line. Brackets give the direction of the field that is absorbed. Only the main shares of the kinetic energy are given.", "The values leave out spin–orbit coupling.", "The remaining notes are on the crystal's structure and ground state.", "The gap in r²SCAN is typically 20 to 30% too narrow, by our tests."], "caution": "Some of these results are doubtful; see the notes after them.", "values": {"infrared_active_lines": 24, "strongest_line_cm-1": null, "as_calculated_for_the_unstable_structure": {"strongest_line_cm-1": 319, "its_intensity_km_per_mol": 4851, "total_intensity_km_per_mol": 17256, "highest_polar_longitudinal_frequency_cm-1": 734, "lines": [{"frequency_cm-1": -148, "symmetry": "Eu (⊥ c)", "relative_intensity": 16, "raman_active": false, "kinetic_energy": "Mg 79%, O 16%"}, {"frequency_cm-1": 77, "symmetry": "A1u", "relative_intensity": null, "raman_active": false, "kinetic_energy": "La 90%"}, {"frequency_cm-1": 104, "symmetry": "Eu (⊥ c)", "relative_intensity": 0, "raman_active": false, "kinetic_energy": "La 73%, Sb 18%"}, {"frequency_cm-1": 114, "symmetry": "Eu (⊥ c)", "relative_intensity": 2, "raman_active": false, "kinetic_energy": "La 58%, Sb 35%"}, {"frequency_cm-1": 139, "symmetry": "Eu (⊥ c)", "relative_intensity": 2, "raman_active": false, "kinetic_energy": "La 82%"}, {"frequency_cm-1": 146, "symmetry": "A2u (∥ c)", "relative_intensity": 5, "raman_active": false, "kinetic_energy": "La 43%, Sb 27%, O 20%"}, {"frequency_cm-1": 159, "symmetry": "A1u", "relative_intensity": null, "raman_active": false, "kinetic_energy": "Sb 82%"}, {"frequency_cm-1": 186, "symmetry": "Eu (⊥ c)", "relative_intensity": 2, "raman_active": false, "kinetic_energy": "Sb 60%, O 28%"}, {"frequency_cm-1": 189, "symmetry": "A2u (∥ c)", "relative_intensity": 5, "raman_active": false, "kinetic_energy": "La 74%"}, {"frequency_cm-1": 196, "symmetry": "Eg", "relative_intensity": null, "raman_active": true, "kinetic_energy": "O 100%"}, {"frequency_cm-1": 208, "symmetry": "Eu (⊥ c)", "relative_intensity": 6, "raman_active": false, "kinetic_energy": "Sb 53%, La 19%, O 19%"}, {"frequency_cm-1": 256, "symmetry": "A2u (∥ c)", "relative_intensity": 12, "raman_active": false, "kinetic_energy": "O 41%, Mg 36%, Sb 22%"}, {"frequency_cm-1": 265, "symmetry": "Eu (⊥ c)", "relative_intensity": 32, "raman_active": false, "kinetic_energy": "O 55%, Mg 24%"}, {"frequency_cm-1": 269, "symmetry": "A1g", "relative_intensity": null, "raman_active": true, "kinetic_energy": "O 100%"}, {"frequency_cm-1": 271, "symmetry": "A2u (∥ c)", "relative_intensity": 1, "raman_active": false, "kinetic_energy": "O 46%, Sb 43%"}, {"frequency_cm-1": 295, "symmetry": "Eu (⊥ c)", "relative_intensity": 4, "raman_active": false, "kinetic_energy": "O 81%"}, {"frequency_cm-1": 304, "symmetry": "A1u", "relative_intensity": null, "raman_active": false, "kinetic_energy": "O 92%"}, {"frequency_cm-1": 307, "symmetry": "Eg", "relative_intensity": null, "raman_active": true, "kinetic_energy": "O 100%"}, {"frequency_cm-1": 309, "symmetry": "A2g", "relative_intensity": null, "raman_active": false, "kinetic_energy": "O 100%"}, {"frequency_cm-1": 314, "symmetry": "A2u (∥ c)", "relative_intensity": 11, "raman_active": false, "kinetic_energy": "O 44%, Mg 34%"}, {"frequency_cm-1": 319, "symmetry": "Eu (⊥ c)", "relative_intensity": 100, "raman_active": false, "kinetic_energy": "O 81%"}, {"frequency_cm-1": 335, "symmetry": "Eg", "relative_intensity": null, "raman_active": true, "kinetic_energy": "O 100%"}, {"frequency_cm-1": 341, "symmetry": "A2u (∥ c)", "relative_intensity": 1, "raman_active": false, "kinetic_energy": "O 33%, Mg 33%, La 23%"}, {"frequency_cm-1": 360, "symmetry": "Eu (⊥ c)", "relative_intensity": 27, "raman_active": false, "kinetic_energy": "O 60%, Mg 32%", "motion": "stretches Mg–O"}, {"frequency_cm-1": 382, "symmetry": "Eu (⊥ c)", "relative_intensity": 2, "raman_active": false, "kinetic_energy": "O 77%"}, {"frequency_cm-1": 385, "symmetry": "A1g", "relative_intensity": null, "raman_active": true, "kinetic_energy": "O 100%"}, {"frequency_cm-1": 388, "symmetry": "Eg", "relative_intensity": null, "raman_active": true, "kinetic_energy": "O 100%"}, {"frequency_cm-1": 411, "symmetry": "A2u (∥ c)", "relative_intensity": 21, "raman_active": false, "kinetic_energy": "O 61%, Sb 30%"}, {"frequency_cm-1": 442, "symmetry": "Eu (⊥ c)", "relative_intensity": 7, "raman_active": false, "kinetic_energy": "O 58%, Sb 35%"}, {"frequency_cm-1": 473, "symmetry": "A2u (∥ c)", "relative_intensity": 4, "raman_active": false, "kinetic_energy": "O 86%"}, {"frequency_cm-1": 494, "symmetry": "A1g", "relative_intensity": null, "raman_active": true, "kinetic_energy": "O 100%"}, {"frequency_cm-1": 499, "symmetry": "Eg", "relative_intensity": null, "raman_active": true, "kinetic_energy": "O 100%"}, {"frequency_cm-1": 507, "symmetry": "A1g", "relative_intensity": null, "raman_active": true, "kinetic_energy": "O 100%"}, {"frequency_cm-1": 537, "symmetry": "A2u (∥ c)", "relative_intensity": 13, "raman_active": false, "kinetic_energy": "Mg 53%, O 47%", "motion": "stretches Mg–O"}, {"frequency_cm-1": 573, "symmetry": "Eg", "relative_intensity": null, "raman_active": true, "kinetic_energy": "O 100%", "motion": "stretches Sb–O"}, {"frequency_cm-1": 578, "symmetry": "A2g", "relative_intensity": null, "raman_active": false, "kinetic_energy": "O 100%", "motion": "stretches Sb–O"}, {"frequency_cm-1": 635, "symmetry": "A2u (∥ c)", "relative_intensity": 36, "raman_active": false, "kinetic_energy": "O 88%", "motion": "stretches Sb–O"}, {"frequency_cm-1": 639, "symmetry": "Eu (⊥ c)", "relative_intensity": 40, "raman_active": false, "kinetic_energy": "O 93%", "motion": "stretches Sb–O"}, {"frequency_cm-1": 689, "symmetry": "Eu (⊥ c)", "relative_intensity": 7, "raman_active": false, "kinetic_energy": "O 91%", "motion": "stretches Sb–O"}, {"frequency_cm-1": 700, "symmetry": "A1u", "relative_intensity": null, "raman_active": false, "kinetic_energy": "O 96%", "motion": "stretches Sb–O"}, {"frequency_cm-1": 705, "symmetry": "A1g", "relative_intensity": null, "raman_active": true, "kinetic_energy": "O 100%", "motion": "stretches Sb–O"}, {"frequency_cm-1": 756, "symmetry": "Eg", "relative_intensity": null, "raman_active": true, "kinetic_energy": "O 100%", "motion": "stretches Sb–O"}]}}, "structure": {"cell": {"a": 7.497, "c": 17.744}, "sites": [["La", "9d", 0.5, 0, 0.5], ["Mg", "3a", 0, 0, 0], ["Mg", "3b", 0, 0, 0.5], ["Sb", "9e", 0.5, 0, 0], ["O", "6c", 0, 0, 0.111], ["O", "18h", 0.1327, 0.8673, 0.687], ["O", "18h", 0.1422, 0.8578, 0.4413]], "relaxed_in": "r²SCAN", "starting_structure": "a calculated one from the Open Quantum Materials Database"}, "ground_state": {"method": "r²SCAN", "program": "dft", "energy_above_hull_meV_per_atom": 7, "magnetic_order": "none"}, "notes_on_the_results": {"notes": ["No line or strength counts as a value, since the structure is unstable.", "The Born charges, as means over directions and each element's atoms, are 4.03 for La, 2.31 for Mg, 4.80 for Sb and −2.22 for O. A line's dipole needn't follow from the mean Born charges, since their principal values run from −3.08 to −1.55 for O.", "An imaginary frequency means that in r²SCAN the crystal would distort along that vibration. Moving the atoms along the vibration at 148i cm⁻¹ would lower the space group to Cm or C2, or further, depending on how its components are combined.", "The remaining notes are on the crystal's structure and ground state.", "The crystal lies 7 meV per atom above another structure of this formula, one from our own calculations in space group Cm."]}, "run_times": {"this_property": ["r²SCAN DFPT Γ-point phonons, permittivity and Born charges with their ground state (22 atoms, 50 k-points, further k-points of its own for the field's response): 55 s on 16 vCPUs (AMD EPYC)."]}}